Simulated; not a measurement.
{"property": "how strain changes a hop's barrier", "host": "zinc-blende CdTe", "formula": "CdTe", "defect": "an interstitial Si", "symbol": "Si_i", "method": "Plane-wave PAW DFT, in a supercell of 256 sites with one k-point away from Γ, Gaussian smearing of 0.01 eV and no symmetry, at 0 K and without vibrations, dispersion or spin–orbit coupling. The starts are the lowest form and the highest saddle of the lowest path for long-range travel that a search with elastic bands had found in r²SCAN, without strain and with an older build. r²SCAN relaxed the atoms to 0.005 eV/Å without strain, and to 0.01 at each strain of the series. The saddle, to twice those forces, came from a minimum-mode search that tested its curvature and order once but not its ends, and was mostly followed by relaxations across that mode and our own Newton steps along it. HSE06 and PBEsol each moved the atoms again, without strain. Each method has its own lattice and elastic constants, and its cutoff's middle is 450 eV in r²SCAN, 390 eV in HSE06 and 390 eV in PBEsol. Each relaxed cell was searched for lower electronic states. A strained one starts from the unstrained structure and magnetic order, so another form may come lower under strain. Dipoles come from the stress less the perfect supercell's, averaged over the defect's own symmetry. Charged formation energies have Kumagai and Oba's correction, with r²SCAN's static permittivity and its slope in the strain. Their dipoles take the band edge's own slope, in place of the program's estimated offset. A barrier is a plain difference of energies.", "known_error": "This kind missed its check against measurements. The main methods missed five measured migration volumes, all small, by 93% of their mean size on average. Only one was in a host with a gap, germanium, where r²SCAN has the right sign but over twice the size. No saddle's anisotropy was checked. A migration volume can depend on the supercell's size, mostly in oxides and Ge. In r²SCAN a larger supercell changed 13 of 77 migration volumes by over 10% and 0.5 Å³, with a median of 19% among those. Ten of them were among the 32 in oxides, and two among the five in Ge.", "definitions": "Strain and stress are positive in tension. The conventional cell's a lies along x and its b in the plane of x and y, and tensors are listed as xx, yy, zz, yz, xz and xy. The elastic dipole is minus the formation energy's slope in the strain, with the atoms' chemical potentials fixed. The relaxation volume is that energy's slope in the pressure, where 1 Å³ is 6.24 meV/GPa. It's the crystal's change of volume at a fixed number of sites. An atom's listed neighbours are only its nearest, and may leave out bonds that are over about a tenth longer. A charged defect's values depend on where its electrons go, and have the Fermi level tied to the valence band's top unless they name the conduction band. Where a strain splits either edge, dipoles and slopes take its mean. The barrier is the saddle's energy over the lowest form's, which needn't lie beside it, and leaves out the defect's formation. The migration dipole is the saddle's less the mean over the lowest form's orientations, and a positive migration volume means that pressure raises the barrier. Under biaxial strain the crystal is a film on the named plane with a free face, and under uniaxial stress a bar along the named direction with free sides, both by linear elasticity. Slopes are for the printed orientation under each equivalent plane or direction. The series takes at each sign the one that lowers the energy most, as if the defect could turn, and does so for the form and the saddle separately, so it gives the easiest copy of this hop, which needn't be enough for long-range travel. The barrier's slopes hold only while a strain splits the lowest form's orientations by less than kT.", "notes": ["Another form lay within 0.15 eV of the lowest, and could fall below it under strain.", "This charge needn't be the stable one at a given Fermi level.", "At a biaxial strain of -2% in r²SCAN, the saddle may have changed its form, as an atom moved 0.58 Å."], "host_crystal": {"space_group": "F-43m", "a_b_c_Å": {"r²SCAN": [6.557, 6.557, 6.557], "HSE06": [6.564, 6.564, 6.564], "PBEsol": [6.489, 6.489, 6.489]}, "volume_per_atom_Å3": {"r²SCAN": 35.25, "HSE06": 35.35, "PBEsol": 34.16}, "bulk_modulus_GPa": {"r²SCAN": 40, "HSE06": 40, "PBEsol": 41}, "elastic_constants_in_r²SCAN_GPa": {"C11": 52, "C12": 35, "C44": 20}, "band_gap_eV": {"r²SCAN": 1.17, "HSE06": 1.5, "PBEsol": 0.65}, "gap_under_pressure_meV_per_GPa": {"r²SCAN": 79.7, "HSE06": 86.0, "PBEsol": 70.5}}, "lowest_form": {"charge": 2, "net_spin_μB": 0, "structure_in_r²SCAN": {"point_group_within_0.04_Å": "-43m", "in_words": "One Si lies between the sites, with 4 Te at 2.81 Å.", "nearest_atoms_Å": ["Si 0.00 0.00 0.00", "Te 1.62 1.62 1.62", "Te -1.62 1.62 -1.62", "Te -1.62 -1.62 1.62", "Te 1.62 -1.62 -1.62"]}, "Bader_charges_and_volumes_in_r²SCAN": "Si +0.44 e and 21.2 Å³; the perfect host's Cd +0.62 e and 24.9 Å³; the perfect host's Te -0.62 e and 45.6 Å³", "elastic_dipole_eV": {"r²SCAN": [8.3, 8.3, 8.3, 0.0, 0.0, 0.0], "HSE06": [8.4, 8.4, 8.4, 0.0, 0.0, 0.0], "PBEsol": [8.1, 8.1, 8.1, 0.0, 0.0, 0.0]}, "relaxation_volume_Å3": {"r²SCAN": 33.1, "HSE06": 33.9, "PBEsol": 31.4}, "relaxation_volume_with_the_Fermi_level_at_the_conduction_band_Å3": {"r²SCAN": 58.7, "HSE06": 61.5, "PBEsol": 54.0}}, "saddle": {"charge": 2, "net_spin_μB": 0, "structure_in_r²SCAN": {"point_group_within_0.04_Å": "1", "in_words": "One Si lies between the sites, with 2 Te at 2.46 to 2.57 Å and 1 Cd at 2.65 Å. One Te has 1 Si at 2.46 Å and 3 Cd at 2.97 to 3.03 Å, and lies 1.15 Å from a site of Te, which in the perfect crystal has 4 neighbours at a mean 2.84 Å. The host's other largest moves are Te by 0.90 Å, Cd by 0.67 Å, Cd by 0.66 Å and Cd by 0.51 Å.", "nearest_atoms_Å": ["Te -0.01 0.95 0.78", "Si 0.01 -0.95 -0.78", "Te -1.99 -2.48 -0.23", "Cd 2.27 -1.66 -1.97", "Cd 2.46 2.17 1.90", "Cd -1.19 -1.34 2.36", "Cd -1.23 2.24 -1.68", "Cd -4.65 -5.00 2.12"]}, "Bader_charges_and_volumes_in_r²SCAN": "Si +0.55 e and 24.0 Å³; Te -0.65 e and 43.7 Å³", "elastic_dipole_eV": {"r²SCAN": [10.4, 13.2, 14.8, 2.2, -2.5, -1.3], "HSE06": [10.6, 13.3, 14.9, 1.9, -3.0, -1.0], "PBEsol": [11.1, 13.0, 14.3, 1.4, -1.8, -1.7]}, "relaxation_volume_Å3": {"r²SCAN": 50.8, "HSE06": 52.4, "PBEsol": 49.5}, "relaxation_volume_with_the_Fermi_level_at_the_conduction_band_Å3": {"r²SCAN": 76.3, "HSE06": 80.0, "PBEsol": 72.1}}, "hop": {"largest_moves_between_its_ends": "Si by (1.3, -1.3, 2.0) Å", "barrier_eV": {"r²SCAN": 0.76, "HSE06": 0.74, "PBEsol": 0.94}, "migration_dipole_eV": {"r²SCAN": [2.1, 4.8, 6.4, 2.2, -2.5, -1.3], "HSE06": [2.2, 4.9, 6.6, 1.9, -3.0, -1.0], "PBEsol": [3.0, 4.9, 6.2, 1.4, -1.8, -1.7]}, "migration_volume_Å3": {"r²SCAN": 17.7, "HSE06": 18.5, "PBEsol": 18.2}, "slopes_of_the_barrier": {"meV_per_%_of_biaxial_strain": {"(0 0 1)": {"r²SCAN": 17, "HSE06": 13, "PBEsol": 5}, "(0 1 0)": {"r²SCAN": -20, "HSE06": -24, "PBEsol": -26}, "(1 0 0)": {"r²SCAN": -84, "HSE06": -86, "PBEsol": -70}}, "meV_per_%_of_strain_under_uniaxial_stress": {"[1 1 0]": {"r²SCAN": 22, "HSE06": 17, "PBEsol": 19}, "[1 -1 0]": {"r²SCAN": -4, "HSE06": -4, "PBEsol": -15}, "[1 0 -1]": {"r²SCAN": -35, "HSE06": -42, "PBEsol": -31}, "[0 1 1]": {"r²SCAN": -64, "HSE06": -62, "PBEsol": -49}, "[0 1 -1]": {"r²SCAN": -20, "HSE06": -23, "PBEsol": -20}, "[1 0 1]": {"r²SCAN": 15, "HSE06": 19, "PBEsol": 5}}}, "classical_rates_with_an_assumed_prefactor_of_1e13_per_s": {"at_400_°C": {"log10_of_hops_per_s": {"r²SCAN": 7.3, "HSE06": 7.4, "PBEsol": 6.0}, "factor_at_1_GPa_of_pressure": {"r²SCAN": 0.15, "HSE06": 0.14, "PBEsol": 0.14}, "range_of_the_methods_in_decades": 1.4}}}, "agreement_of_the_methods": "Each of the defect's volumes and slopes has 3 methods. Of the 14 that aren't close to zero, they agree on every sign, and their range is a median 20% of the largest size.", "series_in_r²SCAN": {"hydrostatic_pressure": {"volume_change_%": [-1.5, 0.0, 1.5], "pressure_GPa": [0.63, 0.0, -0.58], "lowest_form": {"mean_distance_from_Si_to_its_4_nearest_Te_Å": [2.802, 2.808, 2.814]}, "saddle": {"mean_distance_from_Si_to_its_2_nearest_Te_Å": [2.511, 2.516, 2.523]}, "barrier_eV": [0.829, 0.763, 0.696]}, "biaxial_strain_on_(0 0 1)_unless_another_is_named": {"strain_%": [-2.0, -1.0, 0.0, 1.0, 2.0], "stress_GPa": [-0.84, -0.41, 0.0, 0.38, 0.74], "volume_change_per_unit_strain": 0.65, "lowest_form": {"mean_distance_from_Si_to_its_4_nearest_Te_Å": [2.802, 2.805, 2.808, 2.81, 2.812]}, "saddle": {"plane": ["(0 0 1)", "(0 0 1)", null, "(1 0 0)", "(1 0 0)"], "mean_distance_from_Si_to_its_2_nearest_Te_Å": [2.518, 2.51, 2.516, 2.515, 2.515]}, "barrier_eV": [0.741, 0.745, 0.763, 0.678, 0.592]}, "uniaxial_stress_along_[1 1 0]_unless_another_is_named": {"strain_%": [-1.0, 0.0, 1.0], "stress_GPa": [-0.4, 0.0, 0.39], "volume_change_per_unit_strain": 0.33, "lowest_form": {"mean_distance_from_Si_to_its_4_nearest_Te_Å": [2.806, 2.808, 2.809]}, "saddle": {"direction": ["[1 1 0]", null, "[0 1 1]"], "mean_distance_from_Si_to_its_2_nearest_Te_Å": [2.515, 2.516, 2.517]}, "barrier_eV": [0.74, 0.763, 0.7]}}, "run_times": ["r²SCAN relaxation and search for lower states of the perfect supercell, in the DFT code (256 atoms): 874 s on 32 vCPUs (Intel Xeon).", "r²SCAN relaxation and search for lower states, in the DFT code (257 atoms): 940 s on 32 vCPUs (AMD EPYC 9755).", "r²SCAN relaxations and searches for lower states under strain of the perfect supercell, in the DFT code, 5 runs (256 atoms): 649 to 2,309 s each on 32 vCPUs (AMD EPYC, AMD EPYC 9755, Intel Xeon 6975P-C).", "r²SCAN relaxations and searches for lower states under strain, in the DFT code (257 atoms): 6,639 s on 32 vCPUs (AMD EPYC 9755).", "r²SCAN saddle search and search for lower states, in the DFT code (257 atoms): 4,181 s on 32 vCPUs (Intel Xeon 6975P-C).", "r²SCAN saddle searches and searches for lower states under strain, in the DFT code (257 atoms): 12,574 s on 32 vCPUs (Intel Xeon 6975P-C).", "HSE06 relaxation and search for lower states of the perfect supercell, in the DFT code (256 atoms): 171 s on one H100.", "HSE06 relaxation and search for lower states, in the DFT code (257 atoms): 170 s on one H100.", "HSE06 saddle search and search for lower states, in the DFT code (257 atoms): 219 s on one H100.", "PBEsol relaxation and search for lower states of the perfect supercell, in the DFT code (256 atoms): 576 s on 32 vCPUs (AMD EPYC 9755).", "PBEsol relaxation and search for lower states, in the DFT code (257 atoms): 471 s on 32 vCPUs (Intel Xeon 6975P-C).", "PBEsol saddle search and search for lower states, in the DFT code (257 atoms): 1,214 s on 32 vCPUs (AMD EPYC 9755)."]}